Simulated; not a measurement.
{"formula": "Sr3Mn2MoO9", "space_group": "P-3m1", "property": "optical response and colour of a metal", "method": {"name": "r²SCAN+U (U = 1.7 eV on Mn and 2.7 eV on Mo)", "program": "dft", "known_error": "In our tests on 21 metals, its reflectance near 633 nm missed the measured one by 4 percentage points in the median, but by 19 to 28 in copper, TiN and AuAl₂, and in an earlier test by 38 in VN."}, "notes": ["The spectrum is that of independent particles, without local fields or spin–orbit coupling. The free electrons' damping isn't calculated, but taken as 0.1 eV. The transitions between bands are smeared by 0.1 eV, and their lifetimes, which would smooth peaks and dips, are left out.", "A reflectance is a flat surface's at normal incidence, and the colour is that of its mirror reflection in daylight. They and ε are means over polarisations. The film is free-standing and has that mean ε, and the sunlight is AM1.5G. The sphere is far smaller than the wavelength, and a value for a range is a mean over photon energy. The dip is the lowest clear local minimum from 390 to 750 nm, and its place is only rough.", "These are the figures of the magnetic order that is given, and can change much with that order. The plasma energy and colour can be far off if the moments are false.", "The remaining notes are on the crystal's structure and ground state.", "r²SCAN+U can choose the wrong magnetic order, or give one to a crystal that really has none."], "caution": "Some of these results are doubtful; see the notes after them.", "values": {"unscreened_plasma_energy_of_free_electrons_eV": null, "polarisation_of_plasmon_and_onset": "none, as they are those of the mean ε", "lowest_plasmon_eV": null, "interband_onset_eV": null, "reflectance_percent": {"450 nm": 17, "550 nm": 16, "633 nm": 22, "650 nm": 23}, "permittivity_at_633_nm": {"ε1": 3.5, "ε2": 4.6}, "dip_in_reflectance": {"wavelength_nm": 520, "reflectance_percent": 15}, "interband_ε2": {"0.5 eV": 17, "0.75 eV": 7.6, "1 eV": 3.7, "1.25 eV": 4.5, "1.5 eV": 3.7, "2 eV": 4.2, "3 eV": 2.6, "5 eV": 2.8}, "colour_CIELAB": {"L*": 48, "a*": 8, "b*": 1, "C*": 8}, "sunlight_absorbed_by_an_opaque_piece_percent": 77, "daylight_through_a_10_nm_film_percent": 71, "width_of_hyperbolic_range_eV": 0.0, "absorption_of_a_small_sphere_in_water_um2_per_um3": {"400 to 700 nm": 11, "700 to 1350 nm": 6.9}, "mean_interband_ε2_from_800_to_2500_nm": 6.4}, "structure": {"cell": {"a": 5.556, "c": 6.843}, "sites": [["Sr", "1a", 0, 0, 0], ["Sr", "2d", "1/3", "2/3", 0.3154], ["Mn", "2d", "1/3", "2/3", 0.8415], ["Mo", "1b", 0, 0, 0.5], ["O", "3e", 0.5, 0, 0], ["O", "6i", 0.1621, 0.8379, 0.6606]], "relaxed_in": "r²SCAN+U (U = 1.7 eV on Mn and 2.7 eV on Mo)", "starting_structure": "a calculated one from the Alexandria database"}, "ground_state": {"method": "r²SCAN+U", "program": "dft", "energy_above_hull_meV_per_atom": 9, "magnetic_order": "ferromagnetic", "kind_of_order_is_decided_in_this_method": false}, "notes_on_the_results": {"notes": ["In this method it is a semimetal, whose few free carriers depend on how the Fermi level is smeared. Their plasma energy comes out about 0.9 eV (1.0 across c and 0.7 along c), which is too rough to count as a value, and the plasmon gets none either.", "Up to 8 eV, the mean ε₂ of the transitions between bands has local peaks of 17 at 0.5 eV, 5.3 at 1.8 eV, 6.7 at 4.0 eV and 3.4 at 5.9 eV. It is already over 1 at 0.3 eV, the lowest energy that is looked at, so no onset is given.", "At 633 nm, depending on the polarisation, it reflects 19% across c and 27% along c, a contrast of 8 points.", "Between 0.5 and 5 eV, a small sphere of it in water absorbs with its most prominent peak at 4.88 eV, where its cross-section for each volume is 50 μm² per μm³ and ε is 0.98 + 3.9i for the polarisation that absorbs most. The sphere's plasmon needs ε₁ near −3.5 and a small ε₂.", "From 0.59 eV to 0.82 eV, ε₁ is negative for one polarisation and positive for another. But to count as hyperbolic it has to be larger in size than ε₂ in both, and no such range is 0.05 eV wide. Within that stretch it comes nearest at 0.72 eV, where ε is −1.4 + 11i across c and 5.3 + 5.1i along c.", "The remaining notes are on the crystal's structure and ground state.", "The Mn ions lie on a symmetry axis and, by a rough count from the net moment, may have their d level partly filled, and no run started from a Jahn–Teller distortion that alternates from ion to ion. So r²SCAN+U could have missed a gap that needs such a distortion, or an order of the orbitals or charges.", "The crystal comes out as a metal with its U, which suits insulators: a U favours moments, and an order of charges or orbitals that would open a gap can be missed."]}, "run_times": {"this_property": ["r²SCAN+U single point with independent-particle optics (15 atoms, 486 k-points, 89 empty bands, spin-polarised): 52 min on 16 vCPUs (AMD EPYC)."]}}